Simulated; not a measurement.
{"formula": "BaPtF", "space_group": "R-3m", "property": "phonon spectrum", "method": {"name": "harmonic phonons by finite displacements in r²SCAN", "program": "The DFT code for the forces and phonopy 4.13 for the interpolation, with our own scripts for the force constants and sums", "known_error": "In our tests of r²SCAN on insulators without moments, the highest optical frequency at Γ, without any longitudinal shift, was typically 1.3% from the measured one (91 crystals) and the entropy at 298 K 1.2% (62), with nine in ten within about 6 and 4%, but one soft polar mode was 30% too low."}, "notes": ["The force constants are from frozen waves at 4 distinct wavevectors, on a superlattice that is at least 8 Å across.", "The LO–TO splitting is from Born charges and ε∞ found by perturbation theory with r²SCAN.", "The optical frequencies at Γ are without the shift of the longitudinal modes.", "On a superlattice under 10 Å across the displacements may be off by 5% or more, since it has few of the long waves on which they rest.", "The sums over the modes are given whether or not the crystal survives to each temperature, and leave out anharmonicity and thermal expansion.", "An instability between the calculated wavevectors could be missed, as could a weak one to a uniform strain.", "The Debye temperature is that of a Debye spectrum with the same mean frequency, and can lie far from the usual one, which rests on the sound waves.", "The dispersion's lines are in the reciprocal axes of the conventional cell, and run from Γ up to the wave that doubles the primitive cell. A point with * is interpolated, which is least sure for the lowest branches, and can make a real mode imaginary. At ζ = 0 the longitudinal modes have their shift for that direction. On a superlattice under 10 Å across, a low mode with * can be off by half or more, as one was in our test of HfVGe.", "Wavevectors q are in the reciprocal axes of the conventional cell.", "The values leave out spin–orbit coupling."], "caution": "The crystal's structure or ground state is in some doubt; see the notes after the results.", "values": {"has_imaginary_modes": false, "highest_frequency_cm-1": 327, "optical_frequencies_at_gamma_cm-1": [55, 55, 65, 65, 99, 117, 147, 168, 168, 196, 196, 209, 209, 224, 242], "highest_longitudinal_frequency_at_gamma_cm-1": 327, "frequencies_at_zone_boundary_cm-1": {"q = (0, 0, 3/2)": [25, 25, 43, 43, 56, 69, 69, 96, 118, 152, 168, 168, 196, 196, 209, 209, 242, 326], "q = (0, 1/2, 1)": [52, 60, 73, 78, 79, 82, 99, 116, 123, 139, 154, 172, 176, 188, 196, 201, 242, 253], "q = (1/2, 0, 1/2)": [52, 58, 68, 73, 81, 92, 97, 119, 121, 139, 154, 170, 179, 190, 196, 201, 241, 250]}, "dispersion_cm-1": {"(ζ, 0, 0)": {"ζ = 0": [0, 0, 0, 55, 62, 65, 65, 99, 117, 147, 168, 189, 195, 195, 209, 209, 224, 242], "ζ = 3/8*": [48, 53, 58, 78, 84, 92, 97, 112, 117, 125, 156, 175, 182, 188, 198, 200, 236, 248], "ζ = 3/4*": [40, 44, 54, 73, 80, 82, 96, 102, 106, 112, 161, 172, 184, 196, 199, 203, 230, 243], "ζ = 9/8*": [28, 42, 48, 52, 61, 70, 79, 98, 114, 122, 166, 180, 189, 197, 205, 207, 239, 250], "ζ = 3/2": [52, 60, 73, 78, 79, 82, 99, 116, 123, 139, 154, 172, 176, 188, 196, 201, 242, 253]}, "(ζ, ζ, 0)": {"ζ = 0": [0, 0, 0, 55, 62, 65, 65, 99, 117, 147, 168, 189, 195, 195, 209, 209, 224, 242], "ζ = 1/6*": [38, 46, 61, 76, 86, 90, 95, 103, 110, 111, 163, 174, 178, 191, 202, 204, 232, 241], "ζ = 1/4*": [61, 64, 74, 82, 86, 88, 101, 113, 114, 131, 164, 171, 174, 179, 200, 215, 241, 245], "ζ = 1/3*": [69, 77, 77, 82, 85, 88, 105, 113, 113, 150, 150, 169, 174, 174, 200, 221, 246, 246], "ζ = 1/2": [52, 60, 73, 78, 79, 82, 99, 116, 123, 139, 154, 172, 176, 188, 196, 201, 242, 253]}, "(0, 0, ζ)": {"ζ = 0": [0, 0, 0, 55, 55, 65, 65, 117, 117, 147, 168, 168, 195, 195, 209, 209, 242, 327], "ζ = 3/8*": [8, 8, 18, 53, 53, 66, 66, 114, 118, 148, 168, 168, 196, 196, 209, 209, 242, 327], "ζ = 3/4*": [16, 16, 36, 49, 49, 68, 68, 108, 118, 150, 168, 168, 196, 196, 209, 209, 242, 326], "ζ = 9/8*": [22, 22, 45, 45, 50, 69, 69, 100, 118, 151, 168, 168, 196, 196, 209, 209, 242, 326], "ζ = 3/2": [25, 25, 43, 43, 56, 69, 69, 96, 118, 152, 168, 168, 196, 196, 209, 209, 242, 326]}}, "density_of_states": {"bin_width_cm-1": 20, "percent_of_modes": [0, 2, 9, 13, 14, 13, 4, 3, 13, 10, 7, 4, 7, 0, 0, 0, 0]}, "mean_frequency_cm-1": 136, "mean_frequency_by_element_cm-1": {"Ba": 94, "Pt": 118, "F": 195}, "debye_temperature_of_the_mean_frequency_K": 260, "widest_gap_cm-1": 0, "zero_point_energy_meV_per_atom": 25.2, "vibrational_free_energy_meV_per_atom": {"50 K": 24, "100 K": 19, "200 K": -5, "298 K": -41, "600 K": -193, "1000 K": -455}, "vibrational_entropy_J_per_K_mol_atoms": {"50 K": 5.7, "100 K": 15.5, "200 K": 29.9, "298 K": 39.2, "600 K": 56.3, "1000 K": 68.9}, "isochoric_heat_capacity_J_per_K_mol_atoms": {"50 K": 10.0, "100 K": 18.0, "200 K": 22.8, "298 K": 23.9, "600 K": 24.7, "1000 K": 24.8}, "isochoric_specific_heat_at_298_K_J_per_g_K": 0.204, "mean_on_site_force_constant_N_per_m": {"Ba": 80, "Pt": 199, "F": 45}, "rms_displacement_along_one_axis_at_298_K_Å": {"Ba": 0.099, "Pt": 0.087, "F": 0.127}, "rms_displacement_along_one_axis_at_0_K_Å": {"Ba": 0.039, "Pt": 0.032, "F": 0.071}, "rms_displacement_by_axis_at_298_K_Å": {"Ba": {"c": 0.099, "perpendicular to c": 0.099}, "Pt": {"c": 0.099, "perpendicular to c": 0.081}, "F": {"c": 0.118, "perpendicular to c": 0.132}}}, "structure": {"cell": {"a": 4.382, "c": 25.036}, "sites": [["Ba", "6c", 0, 0, 0.0934], ["Pt", "6c", 0, 0, 0.3346], ["F", "6c", 0, 0, 0.2007]], "relaxed_in": "r²SCAN", "starting_structure": "a calculated one from the Alexandria database"}, "ground_state": {"method": "r²SCAN", "program": "dft", "energy_above_hull_meV_per_atom": 66, "magnetic_order": "none"}, "notes_on_the_results": {"notes": ["The zone's boundary is listed only where a wave doubles the cell. The softest mode there has 82% of its kinetic energy on Pt and 17% on Ba, and moves the atoms mostly perpendicular to c. Pt moves furthest.", "The spectrum has no gap wider than 6 cm⁻¹.", "The remaining notes are on the crystal's structure and ground state.", "In our tests on compounds of Rh, Ir, Pd, Pt or Au with oxygen or a halogen, so narrow a gap in r²SCAN was typically 45 to 65% narrower than HSE06's, which may itself be too wide."]}, "run_times": {"this_property": ["r²SCAN single point (6 atoms, 400 k-points): 20 s on 4 vCPUs (Intel Xeon).", "r²SCAN single point, 22 runs: from 8 s (6 atoms, 400 k-points) to 35 s (12 atoms, 200 k-points) on 16 vCPUs, summing to 5.6 min.", "r²SCAN DFPT permittivity and Born charges with their ground state (6 atoms, 196 k-points, further k-points of its own for the field's response): 24 s on 16 vCPUs (AMD EPYC).", "phonopy, phonon spectrum and thermal properties from given force constants (6 atoms): 2 s on 4 vCPUs (AMD EPYC).", "phonopy, phonon density of states from given force constants (6 atoms): 1 s on 4 vCPUs (AMD EPYC).", "phonopy, phonon dispersion from given force constants (6 atoms): 1 s on 4 vCPUs (AMD EPYC).", "Together these used 98 vCPU-minutes."]}}